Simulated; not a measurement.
{"formula": "Zr2Co3Ge2", "space_group": "R3m", "property": "electric field gradients and quadrupole couplings", "method": {"name": "r²SCAN", "program": "dft", "known_error": "In our tests on 74 crystals, none a known magnet or with a U, 83 quadrupole couplings lay typically 10% from the measured ones, but small ones can be far off, and in four salts with nearly degenerate d orbitals Fe's Mössbauer splittings were mostly 1.6 to 3 times too large."}, "notes": ["The gradients are for atoms at rest. Vzz is the tensor's principal value of largest size. A coupling is the size of eQVzz/h, for the isotope's tabulated quadrupole moment Q (Stone, IAEA, INDC(NDS)-0833, 2021). A site's number counts its element's sites in the structure's order.", "The gradients are those of the magnetic state, whose order, uneven filling of the orbitals or slight distortion can give a site a gradient or an asymmetry that the structure's symmetry forbids. Where it makes a site's atoms differ, the largest is given. An NQR line leaves out the hyperfine field of that order, which would split it.", "The remaining notes are on the crystal's structure and ground state.", "r²SCAN puts the magnetic metals Cr, Fe and Co too low in energy beside many of their compounds, so one that has been made can seem unstable, most of all where that element is among its competing phases.", "r²SCAN can give a metal moments that are too large, or that the real one lacks, and can choose the wrong order."], "caution": "The crystal's structure or ground state is in some doubt; see the notes after the results.", "structure": {"cell": {"a": 4.196, "c": 20.552}, "sites": [["Zr", "3a", 0, 0, 0], ["Zr", "3a", 0, 0, 0.4887], ["Co", "3a", 0, 0, 0.1227], ["Co", "3a", 0, 0, 0.6168], ["Co", "3a", 0, 0, 0.8721], ["Ge", "3a", 0, 0, 0.2471], ["Ge", "3a", 0, 0, 0.7434]], "relaxed_in": "r²SCAN", "starting_structure": "a calculated one from the Open Quantum Materials Database"}, "values": {"sites": {"Zr1": {"Vzz_1e21_V_per_m2": -7.59, "asymmetry": 0.09, "isotope": "91Zr", "quadrupole_coupling_size_MHz": 32.3, "highest_NQR_line_MHz": 9.68}, "Zr2": {"Vzz_1e21_V_per_m2": 5.99, "asymmetry": 0.03, "isotope": "91Zr", "quadrupole_coupling_size_MHz": 25.5, "highest_NQR_line_MHz": 7.64}, "Co1": {"Vzz_1e21_V_per_m2": 1.6, "asymmetry": 0.48, "Vzz_axis": "along its bonds to Ge and Zr", "isotope": "59Co", "quadrupole_coupling_size_MHz": 16.2, "highest_NQR_line_MHz": 3.39}, "Co2": {"Vzz_1e21_V_per_m2": -1.06, "asymmetry": 0.27, "Vzz_axis": "along its bonds to Ge and Zr", "isotope": "59Co", "quadrupole_coupling_size_MHz": 10.8, "highest_NQR_line_MHz": 2.29}, "Co3": {"Vzz_1e21_V_per_m2": -0.85, "asymmetry": 0.18, "Vzz_axis": "along c (along its bonds to Ge and Zr)", "isotope": "59Co", "quadrupole_coupling_size_MHz": 8.62, "highest_NQR_line_MHz": 1.84}, "Ge1": {"Vzz_1e21_V_per_m2": 1.11, "asymmetry": 0.16, "isotope": "73Ge", "quadrupole_coupling_size_MHz": 5.26, "highest_NQR_line_MHz": 0.875}, "Ge2": {"Vzz_1e21_V_per_m2": 1.16, "asymmetry": 0.67, "isotope": "73Ge", "quadrupole_coupling_size_MHz": 5.48, "highest_NQR_line_MHz": 0.878}}}, "ground_state": {"method": "r²SCAN", "program": "dft", "energy_above_hull_meV_per_atom": 100, "magnetic_order": "antiferromagnetic"}, "notes_on_the_results": {"notes": ["By Löwdin's projections, Co1's d orbitals hold 7.97 electrons, and dxy + dx²−y² − (dxz + dyz)/2 − dz² is +0.06, with z along the axis of Vzz; Co2's d orbitals hold 7.98 electrons, and dxy + dx²−y² − (dxz + dyz)/2 − dz² is −0.03, with z along the axis of Vzz; Co3's d orbitals hold 7.87 electrons, and dxy + dx²−y² − (dxz + dyz)/2 − dz² is −0.04, with z along the axis of Vzz. These counts move charge from anions to cations, so they compare only between sites with like neighbours, and to about 0.03 electron. A positive imbalance makes Vzz more positive, but uneven p orbitals, which aren't counted, often outweigh it.", "At Zr1, Zr2, Ge1 and Ge2, a coarser mesh of k-points may change the gradient by up to a quarter, or by 0.04 × 10²¹ V/m² where it is small.", "The remaining notes are on the crystal's structure and ground state.", "In its magnetic order, a distortion strains the crystal by up to 0.5% and shifts atoms by up to 0.03 Å, which is averaged out in the structure that is given."]}, "run_times": {"this_property": ["r²SCAN single point with electric field gradients, 2 runs (14 atoms, spin-polarised): 84 s (420 k-points) and 4.0 min (960 k-points) on 16 vCPUs (Intel Xeon).", "r²SCAN single point (14 atoms, 432 k-points, spin-polarised): 3.3 min on 16 vCPUs (Intel Xeon).", "Together these used 2.3 vCPU-hours."]}}